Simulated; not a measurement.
{"formula": "SrHfBi2", "space_group": "R-3m", "property": "Bader charges", "method": {"name": "r²SCAN+rVV10, with Bader's analysis of the density", "program": "our DFT code", "known_error": "In our tests on over 100 crystals, our DFT code's and VASP's mean charges of an element differed by 0.01 e in the median, and by about 0.3 e at most, in perchlorates, where our DFT code's match a calculation with all the electrons."}, "notes": ["A Bader charge is not an oxidation state: in a salt it's usually smaller, and in an alloy it also counts how the atoms share the space.", "Our own script averages the atoms' charges, and gives any maximum of the density on a bond between two like atoms of a non-metal or metalloid to those atoms.", "Electrons between the atoms, as in an electride, count as an atom's unless the density has a maximum there.", "The values leave out spin–orbit coupling."], "values": {"mean_charges_e": {"Sr": 1.36, "Hf": 1.57, "Bi": -1.47}, "mean_basin_volumes_Å3": {"Sr": 20.7, "Hf": 17.6, "Bi": 43.7}}, "structure": {"cell": {"a": 4.354, "c": 22.96}, "sites": [["Sr", "3a", 0, 0, 0], ["Hf", "3b", 0, 0, 0.5], ["Bi", "6c", 0, 0, 0.2383]], "relaxed_in": "r²SCAN+rVV10", "starting_structure": "a calculated one from the Alexandria database"}, "ground_state": {"method": "r²SCAN+rVV10", "program": "our DFT code", "energy_above_hull_meV_per_atom": 0, "magnetic_order": "none"}, "notes_on_the_results": {"notes": ["The remaining notes are on the crystal's structure and ground state.", "Spin–orbit coupling takes the ground state's density of states at the Fermi level from 0.18 to 0.23 per eV per atom."]}, "run_times": {"this_property": ["Our DFT code, r²SCAN+rVV10 single point with Bader charges (4 atoms, 2,025 k-points): 26 s on 4 vCPUs (AMD EPYC)."]}}